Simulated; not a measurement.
{"formula": "YCo3", "space_group": "R-3m", "property": "plasma frequency and Fermi velocity", "method": {"name": "r²SCAN", "program": "The DFT code and BoltzTraP2 26.3.1", "known_error": "In our tests on 28 metals, its plasma frequencies missed the measured ones by 13% in the median and were mostly too high, most of all in the magnets Fe and FeSn, at 1.7 and 2.6 times the measured."}, "notes": ["BoltzTraP2 interpolated the bands from 826 irreducible k-points. The sums over the Fermi surface are at 300 K, without spin–orbit coupling. The plasma frequency is Drude's, unscreened. All electrons are taken to have one mean free path λ, which isn't calculated. Correlations that make electrons heavier are left out.", "These are the figures of the magnetic order that is given, and can change much with that order.", "The remaining notes are on the crystal's structure and ground state.", "r²SCAN puts the magnetic metals Cr, Fe and Co too low in energy beside many of their compounds, so one that has been made can seem unstable, most of all where that element is among its competing phases.", "r²SCAN can give a metal moments that are too large, or that the real one lacks, and can choose the wrong order."], "structure": {"cell": {"a": 5.036, "c": 24.078}, "sites": [["Y", "3a", 0, 0, 0], ["Y", "6c", 0, 0, 0.142], ["Co", "3b", 0, 0, 0.5], ["Co", "6c", 0, 0, 0.3276], ["Co", "18h", 0.1737, 0.8263, 0.2531]], "relaxed_in": "r²SCAN", "starting_structure": "a measured one from the Crystallography Open Database"}, "values": {"plasma_frequency_eV": 3.1, "rms_fermi_velocity_1e5_m_per_s": 2.51, "resistivity_times_mean_free_path_1e-16_ohm_m2": 16.4, "lowest_plasma_frequency_eV": 3.03, "highest_plasma_frequency_eV": 3.23, "resistivity_times_mean_free_path_along_best_axis_1e-16_ohm_m2": 15.8, "resistivity_times_mean_free_path_along_worst_axis_1e-16_ohm_m2": 17.7, "spin_polarisation_of_current_percent": 55}, "ground_state": {"method": "r²SCAN", "program": "dft", "energy_above_hull_meV_per_atom": 42, "magnetic_order": "ferromagnetic"}, "notes_on_the_results": {"notes": ["The plasma frequency is 3.03 eV in the ab plane and 3.23 along c, with a root mean square of 3.10.", "The resistivity times λ is 15.8 × 10⁻¹⁶ Ω m² in the ab plane and 17.7 along c, with a harmonic mean of 16.4.", "The mean plasma frequency is 2.73 eV for the majority spin and 1.46 eV for the minority spin, which add in squares. In these sums the two spins have 0.21 and 0.65 states per eV and atom, with root-mean-square velocities of 4.46 and 1.36 × 10⁵ m/s. With one relaxation time, the current's spin polarisation is 55%, in favour of the majority spin."]}, "run_times": {"this_property": ["r²SCAN single point with band energies, 10 runs (12 atoms, 500 k-points, spin-polarised): from 17 s (bands at 58 k-points) to 34 s (bands at 320 k-points) on 16 vCPUs, summing to 4.0 min.", "BoltzTraP2, band interpolation and Boltzmann transport, 4 runs (12 atoms): from 6 s (21 bands, 58 irreducible k-points) to 13 s (23 bands, 826 irreducible k-points) on 4 vCPUs (AMD EPYC), summing to 35 s.", "Together these used 66 vCPU-minutes."]}}